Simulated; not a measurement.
{"formula": "La4TaN5", "space_group": "I4", "property": "orbital make-up of the electronic states", "method": {"name": "r²SCAN, with Löwdin's projections of the states", "program": "our DFT code", "known_error": "In our tests on 61 crystals, our DFT code and VASP agreed within 0.05 eV on a centre and 1 point on a share nine times in ten, but another choice of orbitals often changes a share by 10 to 60% of itself, and typically moves a centre by 0.1 eV, or by 0.3 for an early metal's d and 0.7 for a metal's p."}, "notes": ["Our DFT code projects the states on free atoms' orbitals, made orthogonal by Löwdin's method, and our own script averages over energy, so counts and shares are approximate.", "A shell's centre is the mean energy of the middle 80% of its filled states, over all its element's atoms, and its marks are the means around their 10% and 90% points. Its count includes its share of the bonds, so a formally empty shell has one too.", "What a shell has below the lowest energy that is counted, as in the 2s bands of N, O and F, is left out, so its count can be short.", "Energies are from the Fermi level, and states are counted down to −12 eV. A shell may have gaps between its marks, so its centre is a mean and needn't be a level. Weight in a distant band can pull a mark far out, and the centre too.", "Densities of states are of both spins, and are converged to about 5%, except beside narrow peaks and in dips. Those at the Fermi level are averaged over about 0.1 eV, so beside a steep edge they take in its tail.", "The rest of the states lies in shells that aren't named, such as most elements' outer s, or in no orbital, as between the atoms. Most metals' empty p shells aren't projected on, so their neighbours' counts and shares take in part of that weight.", "The d shell of La is wide enough to take in part of the neighbours' states, so its weight in the filled states and at the Fermi level can be too high.", "The f shell of La is empty in the free atom, so its count is mixed in from other states, and its weight in the filled states and at the Fermi level depends much on the projection.", "These states are calculated without spin–orbit coupling, which would split Ta 5d."], "structure": {"cell": {"a": 7.954, "c": 5.322}, "sites": [["La", "8c", 0.1083, 0.3046, 0], ["Ta", "2a", 0, 0, 0.4426], ["N", "2a", 0, 0, 0.0848], ["N", "8c", 0.0872, 0.2548, 0.4964]], "relaxed_in": "r²SCAN", "starting_structure": "a calculated one from the Alexandria database"}, "values": {"filled_shells": {"La 5d": {"electrons_per_atom": 1.6, "centre_eV": -2.99, "lower_mark_eV": -4.9, "upper_mark_eV": -0.3}, "La 4f": {"electrons_per_atom": 0.2, "centre_eV": -2.73, "lower_mark_eV": -4.6, "upper_mark_eV": -0.6}, "Ta 5d": {"electrons_per_atom": 2.7, "centre_eV": -4.33, "lower_mark_eV": -5.0, "upper_mark_eV": -3.0}, "N 2p": {"electrons_per_atom": 4.0, "centre_eV": -3.51, "lower_mark_eV": -4.9, "upper_mark_eV": -2.2}}, "states_at_the_fermi_level_per_eV_per_atom": 0.32, "mean_states_per_eV_per_atom_in_ranges_from_the_fermi_level": {"−1.5 to 0 eV": 0.13, "−0.3 to 0 eV": 0.27, "0 to 0.3 eV": 0.35, "0 to 1.5 eV": 0.42}, "shares_at_the_fermi_level_percent": {"La 5d": 72, "La 4f": 10, "N 2p": 9, "Ta 5d": 5, "the rest": 4}, "states_at_the_fermi_level_per_eV_per_atom_of_its_element": {"La 5d": 0.57, "La 4f": 0.078, "Ta 5d": 0.17, "N 2p": 0.056}}, "ground_state": {"method": "r²SCAN", "program": "our DFT code", "energy_above_hull_meV_per_atom": 29, "magnetic_order": "none"}, "notes_on_the_results": {"notes": ["Within 1.5 eV of the Fermi level the density of states, per eV and atom and averaged over about 0.1 eV, is highest (0.63) at the upper end of that range. Unaveraged, it is under 0.002, as in a gap or a very light band, from about −1.73 to −0.98 eV."]}, "run_times": {"this_property": ["Our DFT code, r²SCAN single point with density of states (10 atoms, 8×8×8 k-mesh, 15×15×15 k-mesh for the density of states): 67 s on 16 vCPUs (AMD EPYC)."]}}